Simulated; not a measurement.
{"formula": "Cs2RbUSe4", "space_group": "P2/m", "property": "band gap", "method": {"name": "HSE06, without phonons or spin–orbit coupling", "program": "dft", "known_error": "We have no test on such magnets, and in our tests on four magnetic dioxides of actinides HSE06 missed the measured gap by 0.3 eV on average."}, "notes": ["Whether the gap is direct is judged in the zone of the magnetic cell, which is twice as large as the crystal's primitive cell and folds its bands.", "Spin–orbit coupling, which is left out, splits a partly filled f shell, and may change this gap markedly.", "The remaining notes are on the crystal's structure and ground state.", "A partly filled 5f shell has several states in r²SCAN, and a calculation can end in one that is up to 0.1 eV per atom above the lowest, with another gap and another ranking of the magnetic orders.", "The ground state's moments on uranium are the spins alone, without the orbital moments that spin–orbit coupling brings. The real moments on uranium, and their order, may be quite different, or they may vanish.", "r²SCAN puts the filled 5f levels of uranium too high and the empty ones too low, so the real gap may be much wider than r²SCAN's.", "r²SCAN+rVV10 can choose the wrong magnetic order, or give one to a crystal that really has none."], "structure": {"cell": {"a": 8.19, "b": 4.391, "c": 8.564, "beta": 107.5}, "sites": [["Cs", "1a", 0, 0, 0], ["Cs", "1e", 0.5, 0.5, 0], ["Rb", "1f", 0, 0.5, 0.5], ["U", "1g", 0.5, 0, 0.5], ["Se", "2m", 0.2965, 0, 0.6905], ["Se", "2n", 0.3093, 0.5, 0.3153]], "relaxed_in": "r²SCAN+rVV10", "starting_structure": "a calculated one from the Alexandria database"}, "values": {"band_gap_eV": 1.64, "gap_type": "indirect", "least_direct_gap_eV": 1.77, "band_gap_with_spin_orbit_eV": null}, "ground_state": {"method": "r²SCAN+rVV10", "program": "dft", "energy_above_hull_meV_per_atom": 31, "band_gap_eV": 0.84, "band_gap_with_spin_orbit_eV": 0.69, "magnetic_order": "antiferromagnetic"}, "notes_on_the_results": {"notes": ["HSE06 with spin–orbit coupling isn't set up here for magnets. The change that the coupling makes in r²SCAN+rVV10 would leave a gap of 1.49 eV, but what it does to this partly filled shell there needn't hold in HSE06."]}, "run_times": {"this_property": ["HSE06 single point with band energies, 2 runs (16 atoms, 20 k-points, bands at 7 k-points, spin-polarised): 12 to 15 min each on 32 vCPUs (Intel Xeon).", "PBEsol+U single point, 2 runs (16 atoms, 6 k-points, spin-polarised): 10 to 31 s each on 4 vCPUs (AMD EPYC).", "PBEsol+U search for the lowest filling of the orbitals (16 atoms, 6 k-points, spin-polarised, light settings): 2.3 min on 4 vCPUs (AMD EPYC).", "Together these used 14 vCPU-hours."]}}